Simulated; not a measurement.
{"subject": "a clean grain boundary", "material": "Ga2O3 (β phase)", "boundary": "(-112) twin boundary", "method": "Plane-wave PAW DFT in our DFT code, at 0 K, without vibrations or spin–orbit coupling. The cell is a periodic bicrystal of 160 atoms, with two equivalent boundaries about 17 Å apart. r²SCAN relaxed its atoms (to 0.01 eV/Å, from a shaken start in place of the program's test for saddles) and its third vector, with the other two held at r²SCAN's bulk lattice. The boundary's energy is the bicrystal's excess over the perfect crystal, on the same k-points in the plane. The work of separation is the energy to part one boundary into two faces in the same repeat, so it has no plastic work and no larger reconstruction. The faces are as the cut leaves them, and may keep part of the boundary. r²SCAN relaxed the faces on a coarser mesh, and their energy is on the bicrystal's. The values in HSE06 and PBEsol are single points on r²SCAN's structures, scaled evenly to each method's own bulk volume. The bicrystal's mesh has 9 k-points (6 in HSE06), a Gaussian smearing of 0.01 eV is extrapolated to none, and the smooth cutoff's middle is 540 eV in r²SCAN, 510 eV in HSE06 and 510 eV in PBEsol. The search for lower electronic states was on for these energies.", "search": "Potentials only proposed the structures. 2,021 trials, many with annealing, varied the grains' slide and the boundary's number of atoms, in one coincidence cell alone, at the crystal's own composition. Most ran on the learned potential NEP89, and the learned potential PET-MAD ranked the best. The first two searches, which were independent, ended on the same energy. r²SCAN relaxed 5 candidates, and this is the lowest that ended soundly, or the simplest within 0.003 J/m² plus 0.7% of it. The cut is the weakest that the potential found among 29 flat and wavy ones, with the two weakest compared in r²SCAN.", "lab_check": "Too few measurements could be compared to pass or fail our energies of oxides' boundaries. The mean error of r²SCAN was 0.83 J/m² for 2 loosely measured polycrystals, MgO and Al₂O₃ (45% of their size). Two or three ordered boundaries stood for each.", "our_tests": "These are of samples from all our crystals. Of 62 boundaries searched again, about three times as long and from other seeds, 4 fell by 3 to 5% in energy and no other by over 1%. In 30, grains 1.7 times as thick changed the energy by 1.3% on average (at most 6.5%), and the excess volume by 0.03 Å (10% of its mean). Relaxing 13 again, with no symmetry and the program's own tolerances and test for saddles, left 12 within 0.5%, while one grain of the other transformed. On six, VASP's r²SCAN was within 3% of our DFT code's in the work of separation, and in the energy within 4%, or 0.003 J/m² for a twin of 0.02.", "doubts": ["Its work of separation is an upper bound, as a larger repeat or a further search may find a weaker cut."], "geometry": {"relation": "The upper grain is the lower one turned by 180° about the boundary's normal.", "disorientation_deg": 93, "lower_grain's_directions": {"x": "[02-1]"}, "r²SCAN_lattice_constants_A": [12.257, 3.04, 5.809], "r²SCAN_beta_deg": 103.8, "space_group": "C2/m", "in_series": ["twins by 180° about the boundary's normal"]}, "boundary_energy_J_m2": {"r²SCAN": 0.651, "HSE06": 0.644, "PBEsol": 0.606}, "work_of_separation_J_m2": {"r²SCAN": 1.6, "HSE06": 1.36, "PBEsol": 1.42}, "agreement": "The methods agree on the sign of the boundary's energy, and span 7% of r²SCAN's value. The methods agree on the sign of the work of separation, and span 15% of r²SCAN's value.", "r²SCAN_plain_faces": {"about": "r²SCAN relaxed the perfect crystal's slab, 14 Å thick or more and in its smallest repeat, at the flat cut on this plane that the potential found weakest. Where the grains' planes differ, it's the mean of their two slabs. Those faces may be polar, and then lie far above the reconstructed ones that a real crystal would have. The work to those faces is the work of that cleaving less the boundary's energy.", "work_of_cleaving_the_perfect_crystal_J_m2": 4.04, "work_of_separation_to_those_faces_J_m2": 3.38}, "r²SCAN_form": {"about": "A bond joins unlike atoms within 2.6 Å, so any between like atoms go uncounted. An atom is disturbed if its nearest shells, of twelve or more atoms, lie, as a root mean square, over a tenth of the shortest bond from their places in either grain. A hole's radius is the distance from its middle to the nearest nucleus. Counts are for one boundary.", "excess_volume_A3_per_A2": 0.05, "repeat_in_coincidence_cells": 1, "repeat's_area_A2": 50.0, "the_boundary's_plane_is": "no mirror or glide plane", "disturbed_atoms_per_nm2": 56.0, "net_bonds_missing_per_nm2": -2.0, "bonds_cut_in_separation_per_nm2": 14.0, "shortest_distances_A": {"bicrystal": {"Ga–Ga": 2.68, "Ga–O": 1.77, "O–O": 2.53}, "bulk": {"Ga–Ga": 3.04, "Ga–O": 1.83, "O–O": 2.62}}, "roomiest_hole's_radius_A": {"bicrystal": 2.03, "bulk": 1.92}}, "r²SCAN_sites": {"about": "The 12 most disturbed of the boundary's unlike sites, and then the bulk's. The bulk's charges and moments are each element's mean.", "columns": ["element", "height_over_the_boundary_A", "in_each_repeat", "bonds", "shortest_bond_A", "mean_bond_A", "voronoi_volume_A3", "bader_charge_e"], "rows": [["Ga", -0.65, 1, 5, 1.77, 1.99, 9.1, 1.95], ["Ga", 1.19, 1, 4, 1.78, 1.85, 9.8, 1.91], ["Ga", -0.06, 1, 6, 1.89, 2.0, 8.0, 2.02], ["Ga", -0.07, 1, 6, 1.94, 1.99, 8.0, 2.03], ["Ga", -1.03, 1, 4, 1.84, 1.85, 10.0, 1.96], ["Ga", -2.18, 1, 6, 1.89, 2.0, 8.1, 2.03], ["O", -0.18, 1, 3, 1.86, 1.9, 12.4, -1.32], ["Ga", 0.95, 1, 4, 1.85, 1.87, 10.3, 1.95], ["O", 0.15, 1, 4, 1.88, 2.0, 11.1, -1.33], ["O", 1.89, 1, 3, 1.84, 1.91, 12.0, -1.32], ["O", -2.15, 1, 3, 1.84, 1.89, 12.2, -1.32], ["O", 0.01, 1, 4, 1.84, 2.01, 11.1, -1.33], ["Ga", "bulk", null, 4, 1.83, 1.84, 9.9, 1.99], ["Ga", "bulk", null, 6, 1.94, 2.0, 8.1, 1.99], ["O", "bulk", null, 3, 1.83, 1.91, 12.2, -1.33], ["O", "bulk", null, 4, 1.87, 2.01, 10.8, -1.33], ["O", "bulk", null, 3, 1.84, 1.87, 11.5, -1.33]]}, "band_edges_eV": {"about": "The bicrystal's levels are of its sampled k-points alone, which can miss their extremes by tenths of an eV, and a level within about 0.05 eV of an edge can't be told from it. The grains' edges are the perfect crystal's, aligned by the potentials at the atoms in their middles, and where the grains differ, the edge nearer to midgap is taken, and their offset alone narrows the cell's gap. A level beyond its edge, or a gap wider than the crystal's, comes from that sampling or the thin grains, and means only that no level was found in the gap there.", "r²SCAN": {"gap": 2.74, "the_perfect_crystal's_gap": 3.03, "highest_filled_level_over_the_valence_edge": -0.04, "lowest_empty_level_over_the_conduction_edge": 0.1, "upper_grain's_edges_over_the_lower's": -0.42}, "HSE06": {"gap": 3.86, "the_perfect_crystal's_gap": 4.19, "highest_filled_level_over_the_valence_edge": -0.01, "lowest_empty_level_over_the_conduction_edge": 0.09, "upper_grain's_edges_over_the_lower's": -0.44}, "PBEsol": {"gap": 1.99, "the_perfect_crystal's_gap": 2.23, "highest_filled_level_over_the_valence_edge": -0.04, "lowest_empty_level_over_the_conduction_edge": 0.1, "upper_grain's_edges_over_the_lower's": -0.38}}, "r²SCAN_other_forms": [{"repeat_in_coincidence_cells": 1, "boundary_energy_J_m2": 0.678, "excess_volume_A3_per_A2": 0.11}, {"repeat_in_coincidence_cells": 1, "boundary_energy_J_m2": 0.678, "excess_volume_A3_per_A2": 0.05}], "r²SCAN_structure": {"about": "The relaxed bicrystal, in Cartesian Å. One boundary lies at z = 16.85, and the other at about 0.", "cell": [[8.409, 0.0, 0.0], [-2.109, 5.951, 0.0], [2.116, 1.943, 33.698]], "atoms": ["Ga 7.32 2.92 0.03", "Ga 5.00 4.85 0.05", "O -1.41 4.88 0.08", "O 3.06 5.09 0.16", "Ga 5.31 0.95 0.63", "Ga 1.75 4.08 1.00", "O 7.22 3.00 1.91", "O 5.13 4.97 1.98", "O 2.82 3.04 2.08", "O 0.91 0.90 2.12", "Ga 2.79 1.14 2.16", "O 0.68 5.07 2.17", "Ga -1.37 4.93 2.24", "O 4.72 1.09 2.29", "Ga -0.27 1.93 3.09", "Ga 3.98 4.05 3.10", "O -1.11 4.89 4.14", "O 0.89 2.93 4.15", "Ga 5.12 1.10 4.17", "O 3.04 0.90 4.17", "O 5.03 3.04 4.22", "O 2.89 5.04 4.28", "Ga 0.83 4.85 4.28", "O 7.04 1.07 4.30", "Ga 1.93 1.91 5.27", "Ga 6.16 4.04 5.28", "O 1.08 4.91 6.21", "O 5.25 0.91 6.21", "Ga 7.32 1.09 6.23", "O 3.09 2.93 6.28", "O 7.22 3.02 6.37", "Ga 3.01 4.86 6.37", "O 5.06 5.05 6.40", "O 0.83 1.02 6.43", "Ga 4.15 1.89 7.36", "Ga -0.05 4.05 7.37", "O 3.26 4.94 8.30", "O 7.45 0.91 8.32", "Ga 1.10 1.08 8.35", "O 5.28 2.93 8.37", "O 1.02 3.02 8.45", "Ga 5.20 4.87 8.47", "O 7.26 5.04 8.51", "O 3.04 1.01 8.53", "Ga 6.35 1.90 9.46", "Ga 2.15 4.06 9.47", "O 5.47 4.93 10.40", "O 1.24 0.91 10.43", "Ga 3.29 1.09 10.46", "O 7.48 2.93 10.46", "O 3.21 3.02 10.55", "Ga 7.39 4.86 10.59", "O 1.05 5.04 10.62", "O 5.22 1.04 10.62", "Ga 8.55 1.92 11.55", "Ga 4.37 4.04 11.56", "O 7.67 4.88 12.53", "Ga 5.47 1.10 12.54", "O 3.41 0.92 12.55", "O 1.27 2.92 12.60", "O 3.26 5.05 12.65", "Ga 1.18 4.85 12.66", "O 5.41 3.02 12.67", "O 7.41 1.06 12.69", "Ga 2.31 1.90 13.72", "Ga 6.57 4.02 13.74", "O 1.58 4.86 14.53", "Ga 7.67 1.02 14.59", "O 5.62 0.88 14.66", "Ga 3.51 4.81 14.66", "O 5.39 5.06 14.70", "O 3.48 2.91 14.75", "O 1.17 0.98 14.84", "O 7.49 2.95 14.91", "Ga 4.55 1.87 15.82", "Ga 0.99 5.00 16.20", "O 1.13 6.81 16.67", "O 7.71 1.07 16.74", "Ga 1.30 1.10 16.78", "Ga 7.39 3.03 16.79", "O 3.31 4.89 16.85", "O 1.17 3.09 16.86", "O 7.70 4.96 17.00", "O 5.52 2.86 17.03", "Ga 4.60 5.87 17.80", "Ga 2.44 3.71 18.04", "O -0.87 6.93 18.74", "O 7.50 3.06 18.87", "Ga 5.46 2.85 18.95", "O 3.50 6.87 18.95", "O 5.59 4.87 19.03", "Ga 7.74 5.03 19.03", "O 1.31 4.84 19.04", "O 3.55 2.88 19.16", "Ga 8.68 2.00 19.91", "Ga 2.37 5.94 20.05", "O 7.43 5.01 20.93", "O 5.36 3.04 20.98", "O 5.42 6.98 21.00", "Ga 3.27 2.87 21.06", "Ga 5.49 5.06 21.10", "O 1.26 6.90 21.12", "O 1.34 2.86 21.16", "O 3.44 4.89 21.18", "Ga 6.48 2.06 22.10", "Ga 0.13 5.85 22.12", "O 5.25 4.98 23.04", "O 3.15 3.04 23.07", "Ga 1.08 2.85 23.09", "O 3.23 6.98 23.12", "O 7.48 6.88 23.21", "Ga 3.32 5.05 23.23", "O 1.24 4.85 23.25", "O 7.56 2.94 23.28", "Ga 4.26 2.05 24.21", "Ga 6.35 5.84 24.22", "O 3.05 4.97 25.14", "O 9.37 3.04 25.16", "Ga 7.31 2.86 25.21", "O 1.03 6.97 25.22", "O 5.28 6.88 25.30", "Ga 1.11 5.03 25.32", "O 7.45 4.86 25.36", "O 5.37 2.92 25.38", "Ga 2.06 2.05 26.30", "Ga 4.15 5.84 26.32", "O 0.85 4.96 27.24", "O 7.18 3.04 27.28", "Ga 5.10 2.84 27.30", "O 7.23 6.97 27.31", "O 3.08 6.86 27.41", "Ga 7.34 5.04 27.44", "O 5.26 4.85 27.45", "O 3.17 2.92 27.48", "Ga 8.28 2.05 28.40", "Ga 1.94 5.83 28.42", "O 4.98 3.01 29.34", "O 7.08 5.04 29.36", "O 5.05 6.94 29.40", "Ga 2.93 2.84 29.42", "Ga 5.15 5.02 29.47", "O 0.89 6.86 29.53", "O 3.06 4.85 29.55", "O 9.40 2.89 29.59", "Ga 6.04 1.95 30.47", "Ga 8.14 5.89 30.61", "O 4.87 5.01 31.37", "O 7.11 3.06 31.49", "Ga 9.08 2.86 31.49", "O 2.83 3.03 31.50", "O 2.81 6.98 31.57", "Ga 2.95 5.05 31.57", "O 9.32 4.84 31.66", "O 7.17 6.92 31.79", "Ga 5.98 4.19 32.48", "Ga 3.82 2.02 32.72", "O 2.89 5.04 33.50", "O 9.12 2.94 33.53", "O 7.24 4.81 33.66", "O 5.11 3.01 33.68"]}, "run_times": ["search for the boundary's low forms, on the learned potential NEP89 (in LAMMPS) and the learned potential PET-MAD, 2 runs: 1,531 to 1,536 s each on 16 vCPUs (AMD EPYC).", "r²SCAN relaxation of the bulk, in our DFT code (10 atoms): 30 s on 16 vCPUs (AMD EPYC).", "r²SCAN relaxation of one form of the boundary, with single points of it and of the perfect crystal, in our DFT code, 5 runs (140 to 160 atoms): 131 to 460 s each on 16 vCPUs (AMD EPYC, Intel Xeon).", "r²SCAN single points of the bicrystal and the perfect crystal, in our DFT code (160 atoms): 433 s on 16 vCPUs (Intel Xeon).", "search for the weakest cut, on the learned potential PET-MAD (160 atoms): 165 s on 16 vCPUs (Intel Xeon).", "r²SCAN relaxation and single point of the cleaved cell, in our DFT code, 2 runs (160 atoms): 220 to 794 s each on 32 vCPUs (Intel Xeon).", "HSE06 relaxation of the bulk, in our DFT code (10 atoms): 154 s on 16 vCPUs (AMD EPYC).", "HSE06 single points of the bicrystal and the perfect crystal, in our DFT code (160 atoms): 68 s on one H100.", "HSE06 single point of the cleaved cell, in our DFT code (160 atoms): 62 s on one H100.", "PBEsol relaxation of the bulk, in our DFT code (10 atoms): 39 s on 16 vCPUs (AMD EPYC).", "PBEsol single points of the bicrystal and the perfect crystal, in our DFT code (160 atoms): 15 s on one H100.", "PBEsol single point of the cleaved cell, in our DFT code (160 atoms): 12 s on one H100.", "r²SCAN single points of the bicrystal and the perfect crystal, in our DFT code, 2 runs (140 to 160 atoms): 14 to 23 s each on one H100.", "search for the perfect crystal's weakest flat cut, on the learned potential PET-MAD (70 atoms): 141 s on 8 vCPUs (AMD EPYC).", "r²SCAN relaxation and single point of the cleaved cell, in our DFT code (70 atoms): 19 s on one H100."]}